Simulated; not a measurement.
{"reaction": "Ta(OMe)5 + H2S → Ta(OMe)4(SH) + MeOH", "what": "Exchange of OMe in pentamethoxotantalum with H2S, in the gas", "ligands": {"OMe": "methoxo", "SH": "sulfanyl"}, "about": "Each species is calculated as one uncharged molecule in vacuum, in its lowest form found, whatever its form in a real solid, liquid or vapour. Molecules are chosen to fill series, and some have never been made.", "series": ["Exchange of X in TaX5 with H2S, in the gas", "Exchange of OMe in Ta(OMe)5 with a co-reactant, in the gas"], "method": {"program": "The DFT code, in Gaussian basis sets, with all electrons and scalar relativity (X2C).", "structures": "Shapes, conformers and spins were searched with the learned potential OrbMol-v2. The lowest few of each spin were then relaxed in PBE0-D3(BJ), which also gave the harmonic vibrations. That used x2c-TZVPPall on C and H, and the energies' basis on other atoms.", "energies": "Single points on those structures, each with a search for lower electronic states, in x2c-TZVPPall (quadruple zeta from K on) with added diffuse functions, and with no counterpoise correction. Open shells are unrestricted, and so is a singlet where that lowers it. Each species has the spin that is lowest in ωB97M-V, which is the main method. ωB97M(2) is a double hybrid.", "CCSD(T)": "On restricted Hartree–Fock orbitals, in x2c-TZVPPall, plus MP2's change on going to x2c-QZVPPall with added diffuse functions. Hf to Hg instead have cc-pwCVTZ-PP and cc-pwCVQZ-PP, with core potentials. The valence is correlated, with any shells just under it, and the rest is frozen. It isn't extrapolated to a complete basis.", "thermal_terms": "An ideal gas at 1 bar, of rigid rotors with PBE0-D3(BJ)'s unscaled harmonic vibrations. The entropy of modes under about 100 cm⁻¹ is damped by Grimme's formula. Only one conformer counts, so entropies and free energies of floppy molecules are rough. All the methods share these terms, and the spin–orbit shift.", "charges_and_bond_orders": "Intrinsic charges and spin populations come from the DFT code's own form of intrinsic atomic orbitals, and bond orders are Wiberg–Mayer indices in similar orbitals.", "spin_orbit_coupling": "Its shift is that of self-consistent two-component PBE0, in a triple-zeta basis with spin–orbit core potentials on heavy atoms. A light degenerate radical has its first-order lowering instead, and a free F, Cl or Br atom has its hydride's shift plus that lowering (an atom's from the DFT code's built-in PBE atom)."}, "check_against_measurements": "This reaction counts as unchecked, as the check had too few cases like it. On 30 measured exchange enthalpies (nearly all the mean, per ligand, of replacing all of a centre's halides, methyls or hydrides with HF or water), ωB97M-V is off by a mean of 5 kJ/mol (11%), and passes the marks that were set beforehand.", "check_of_the_search": "Of 139 random reactions that were searched again, with 2.5 times the effort and other random starts, 0 of 263 species and 2 of 32 saddles came out over 4 kJ/mol lower. The largest fall in a barrier was 41 kJ/mol (13%). The reaction enthalpies moved by a mean of 0.1 kJ/mol (0.04%). That leaves out 1 whose repeat hadn't ended.", "products_less_reactants": {"enthalpy_at_298_K_kJ_per_mol": {"ωB97M-V": 22.4, "PBE0-D3(BJ)": 11.7, "r²SCAN-D4": 19.7, "ωB97M(2)": 19.3, "CCSD(T)": 22.0}, "agreement": "The 5 values agree on its sign. They span 11 kJ/mol, or 48% of ωB97M-V's.", "its_parts_kJ_per_mol": {"ωB97M-V electronic energy": 13.0, "spin–orbit shift": -0.2, "PBE0-D3(BJ) zero-point energy": 11.1, "heating to 298 K": -1.5}, "PBE0-D3(BJ)_entropy_at_298_K_J_per_mol_K": 16, "ωB97M-V_Gibbs_energy_at_1_bar_kJ_per_mol": {"298 K": 18, "500 K": 14, "700 K": 11}, "D3(BJ)_dispersion's_part_of_PBE0's_value_kJ_per_mol": -0.8}, "barrier": {"path": "One step, in the reactant's spin, in which one molecule of the co-reactant binds to the centre, and passes a hydrogen to the leaving ligand's donor atom. No other mechanism was searched, and one may be faster. Any complex of the two reactants isn't calculated here. Where a Lewis acid meets a base such as NH3 or H2O, the barrier from their complex can be higher by 100 kJ/mol or more.", "search": "It's the lowest found in 48 tries with the learned potential OrbMol-v2, refined in PBE0-D3(BJ). Only the potential's own saddle, which lies close by, was followed downhill to both sides.", "check_against_measurements": "This kind of step is unchecked, as the check had no such case. A check on 9 measured activation energies (of β-hydride elimination from alkyls of B, Al and Ga, and of the decay of SiH4, Si2H6 and GeH4) missed its marks, as only 5 gave a saddle in PBE0. With ωB97M-V added for such saddles, 9 of the same cases give one, and ωB97M-V is off by a mean of 10 kJ/mol (6.3%), and most on Si2H6, whose saddle lies under its products. Its changes between like molecules are 83% off, and too few are clear for a verdict.", "notes": ["In enthalpy the saddle lies below the separate products, so parting those takes more than this barrier."], "from_the_separate_reactants_to_the_saddle_without_tunnelling": {"enthalpy_at_298_K_kJ_per_mol": {"ωB97M-V": 7.6, "PBE0-D3(BJ)": -4.2, "r²SCAN-D4": -7.1, "ωB97M(2)": 4.1, "CCSD(T)": 5.8}, "agreement": "The 5 values disagree on its sign. They span 15 kJ/mol, or 195% of ωB97M-V's.", "its_parts_kJ_per_mol": {"ωB97M-V electronic energy": 10.1, "spin–orbit shift": 0.1, "PBE0-D3(BJ) zero-point energy": 1.2, "heating to 298 K": -3.9}, "PBE0-D3(BJ)_entropy_at_298_K_J_per_mol_K": -162, "ωB97M-V_Gibbs_energy_at_1_bar_kJ_per_mol": {"298 K": 56, "500 K": 89, "700 K": 122}, "D3(BJ)_dispersion's_part_of_PBE0's_value_kJ_per_mol": -19.3}, "saddle_in_PBE0-D3(BJ)": {"imaginary_wavenumber_cm⁻¹": 581, "breaking": [{"bond": "S–H", "length_Å": 1.505, "order": 0.65}, {"bond": "Ta–O", "length_Å": 2.086, "order": 0.51}], "forming": [{"bond": "O–H", "length_Å": 1.39, "order": 0.27}, {"bond": "Ta–S", "length_Å": 2.849, "order": 0.29}], "moving_hydrogen's_intrinsic_charge_e": 0.21, "centre's_intrinsic_charge_e": 1.78, "atoms_Å": "Ta 0.000 0.000 0.000; C 2.151 -0.598 2.212; O 1.457 -0.684 1.013; H 1.931 -1.461 2.851; H 1.884 0.319 2.748; H 3.227 -0.590 2.016; C -0.040 -3.047 -0.473; O -0.305 -1.708 -0.748; H -0.877 -3.494 0.071; H 0.867 -3.143 0.134; H 0.100 -3.594 -1.409; C 0.675 1.587 -2.523; O 0.957 0.931 -1.319; H 0.901 0.929 -3.366; H -0.379 1.876 -2.571; H 1.297 2.481 -2.601; C -3.050 0.876 -0.299; O -1.693 0.693 -0.525; H -3.231 1.358 0.668; H -3.573 -0.086 -0.304; H -3.477 1.508 -1.083; C -0.392 2.783 1.363; O -0.009 1.439 1.511; H 0.432 3.360 0.936; H -1.261 2.892 0.706; H -0.635 3.206 2.342; S -1.557 -0.764 2.260; H -0.855 0.564 2.183; H -0.562 -1.337 2.952"}}, "rates": {"method": "Transition-state theory for this one path, with no tunnelling or recrossing, for a free precursor molecule in 100 Pa of the co-reactant. It's capped where the step or its reverse would outrun the collisions of hard spheres 5 Å across. Where the two bind by over about 90 kJ/mol, most of the precursor can be held as their complex, and reacts more slowly than this. It's the forward rate alone, in the high-pressure limit, so a small molecule at a reactor's pressure can be far slower, and a surface far faster. The rates aren't checked against measurements, and an error of 10 kJ/mol changes one 8-fold at 300 °C. The methods share their entropies, whose error can be tenfold too, and isn't in the spread.", "200 °C": {"log10_of_the_rate_per_s": {"ωB97M-V": 0.6, "PBE0-D3(BJ)": 1.9, "r²SCAN-D4": 2.3, "ωB97M(2)": 1.0, "CCSD(T)": 0.8}, "spread_across_methods_in_powers_of_ten": 1.6, "in_ωB97M-V": {"set_by": "the saddle", "ΔH_kJ_per_mol": 8, "log10_of_the_prefactor_of_exp(−ΔH/RT)_per_s": 1.5}}, "300 °C": {"log10_of_the_rate_per_s": {"ωB97M-V": 0.8, "PBE0-D3(BJ)": 1.9, "r²SCAN-D4": 2.2, "ωB97M(2)": 1.2, "CCSD(T)": 1.0}, "spread_across_methods_in_powers_of_ten": 1.3, "in_ωB97M-V": {"set_by": "the saddle", "ΔH_kJ_per_mol": 9, "log10_of_the_prefactor_of_exp(−ΔH/RT)_per_s": 1.7}}, "400 °C": {"log10_of_the_rate_per_s": {"ωB97M-V": 1.0, "PBE0-D3(BJ)": 1.9, "r²SCAN-D4": 2.2, "ωB97M(2)": 1.3, "CCSD(T)": 1.1}, "spread_across_methods_in_powers_of_ten": 1.1, "in_ωB97M-V": {"set_by": "the saddle", "ΔH_kJ_per_mol": 10, "log10_of_the_prefactor_of_exp(−ΔH/RT)_per_s": 1.8}}}, "species": [{"species": "Ta(OMe)5", "name": "pentamethoxotantalum", "formula": "C5H15O5Ta", "spin": "singlet", "starts_relaxed": {"by the learned potential": 40, "by DFT, until clearly higher": 1}, "in_PBE0-D3(BJ)": {"bonds_to_the_centre": [{"ligand": "OMe", "count": 3, "distances_Å": {"Ta–O": 1.904}, "bond_order": 0.92, "relaxed_force_constant_N_per_m": 350, "ligand's_intrinsic_charge_e": -0.35}, {"ligand": "OMe", "count": 1, "distances_Å": {"Ta–O": 1.887}, "bond_order": 0.95, "relaxed_force_constant_N_per_m": 383, "ligand's_intrinsic_charge_e": -0.35}, {"ligand": "OMe", "count": 1, "distances_Å": {"Ta–O": 1.918}, "bond_order": 0.88, "relaxed_force_constant_N_per_m": 325, "ligand's_intrinsic_charge_e": -0.38}], "angles_degrees": {"O–Ta–O": [86, 87, 89, 90, 92, 95, 118, 119, 123, 172]}, "centre's_charge_e": {"intrinsic": 1.85, "Bader": 3.02}, "dipole_moment_D": 0.89, "highest_filled_level_eV": -7.66, "orbital_gap_eV": 7.36, "zero_point_energy_kJ_per_mol": 549.5, "entropy_at_298_K_J_per_mol_K": 581, "strongest_harmonic_infrared_bands_[cm⁻¹,km/mol]": [[1147, 680], [1176, 449], [1187, 394], [1192, 278], [3017, 293]], "atoms_Å": "Ta 0.000 0.000 0.000; C 2.326 -1.004 1.881; O 1.570 -0.782 0.740; H 2.139 -2.003 2.288; H 2.079 -0.262 2.649; H 3.392 -0.925 1.646; C -0.458 -3.018 0.269; O -0.843 -1.714 -0.057; H -0.997 -3.358 1.159; H 0.617 -3.080 0.463; H -0.705 -3.690 -0.558; C 0.471 1.318 -2.729; O 0.843 0.638 -1.564; H 0.648 0.682 -3.600; H -0.587 1.595 -2.697; H 1.074 2.224 -2.833; C -3.064 0.411 -0.578; O -1.705 0.696 -0.536; H -3.591 0.889 0.255; H -3.226 -0.671 -0.516; H -3.500 0.779 -1.511; C -0.883 2.140 2.018; O -0.048 1.123 1.544; H -0.302 3.054 2.171; H -1.690 2.352 1.310; H -1.320 1.846 2.976"}}, {"species": "H2S", "name": "hydrogen sulfide", "formula": "H2S", "smiles": "S", "spin": "singlet"}, {"species": "Ta(OMe)4(SH)", "name": "tetramethoxo(sulfanyl)tantalum", "formula": "C4H13O4STa", "spin": "singlet", "starts_relaxed": {"by the learned potential": 40, "by DFT, until clearly higher": 4}, "in_PBE0-D3(BJ)": {"bonds_to_the_centre": [{"ligand": "OMe", "count": 4, "distances_Å": {"Ta–O": 1.888}, "bond_order": 0.97, "relaxed_force_constant_N_per_m": 401, "ligand's_intrinsic_charge_e": -0.31}, {"ligand": "SH", "count": 1, "distances_Å": {"Ta–S": 2.437}, "bond_order": 0.88, "relaxed_force_constant_N_per_m": 175, "ligand's_intrinsic_charge_e": -0.38}], "angles_degrees": {"O–Ta–O": [93, 94, 116, 168], "O–Ta–S": [81, 87, 122]}, "centre's_charge_e": {"intrinsic": 1.69, "Bader": 2.88}, "dipole_moment_D": 1.59, "highest_filled_level_eV": -6.99, "orbital_gap_eV": 6.43, "zero_point_energy_kJ_per_mol": 465.3, "entropy_at_298_K_J_per_mol_K": 565, "strongest_harmonic_infrared_bands_[cm⁻¹,km/mol]": [[1145, 413], [1182, 194], [1187, 192], [1200, 643], [3021, 256]], "atoms_Å": "Ta 0.000 0.000 0.000; C 0.746 3.101 0.288; O 0.649 1.722 0.422; H -0.038 3.482 -0.373; H 0.643 3.582 1.264; H 1.719 3.368 -0.133; C 2.185 -1.777 -1.205; O 1.679 -0.624 -0.592; H 2.662 -1.509 -2.151; H 1.387 -2.500 -1.400; H 2.933 -2.240 -0.557; C -1.904 -2.177 -1.367; O -0.906 -1.522 -0.664; H -2.892 -1.795 -1.089; H -1.876 -3.246 -1.140; H -1.770 -2.051 -2.446; C -0.290 0.251 3.032; O -0.433 -0.388 1.795; H -1.276 0.433 3.467; H 0.233 1.206 2.924; H 0.278 -0.389 3.712; S -1.470 1.325 -1.421; H -2.187 0.357 -2.009"}}, {"species": "MeOH", "name": "methanol", "formula": "CH4O", "smiles": "CO", "spin": "singlet"}], "run_times": ["search over shapes, conformers and spins, with the learned potential OrbMol-v2, 4 runs (3 to 26 atoms): 13 to 516 s each on 4 vCPUs (AMD EPYC, Intel Xeon).", "PBE0-D3(BJ) relaxations and vibrations, in the DFT code, 2 runs (23 to 26 atoms): 207 to 394 s each on 16 vCPUs (AMD EPYC).", "single points in four functionals, with PBE0's charges and bond orders, in the DFT code, 3 runs (23 to 29 atoms): 91 to 204 s each on 16 vCPUs (AMD EPYC).", "PBE0-D3(BJ) relaxations and vibrations, in the DFT code, 2 runs (3 to 6 atoms): 8 to 16 s each on 4 vCPUs (AMD EPYC).", "single points in four functionals, with PBE0's charges and bond orders, in the DFT code, 2 runs (3 to 6 atoms): 10 to 20 s each on 4 vCPUs (AMD EPYC).", "PBE0 single points without and with spin–orbit coupling, in the DFT code, 2 runs (23 to 26 atoms): 17 to 27 s each on 8 vCPUs (AMD EPYC).", "CCSD(T) in a triple-zeta basis, and MP2 in a quadruple-zeta one, in the DFT code, 3 runs (23 to 29 atoms): 34 to 62 s each on one H200.", "PBE0 single points without and with spin–orbit coupling, in the DFT code, 2 runs (3 to 6 atoms): 3 to 7 s each on 4 vCPUs (AMD EPYC).", "CCSD(T) in a triple-zeta basis, and MP2 in a quadruple-zeta one, in the DFT code, 2 runs (3 to 6 atoms): 5 to 7 s each on 4 vCPUs (AMD EPYC).", "search for the saddle point, with the learned potential OrbMol-v2 (29 atoms): 1,091 s on 4 vCPUs (AMD EPYC).", "PBE0-D3(BJ) saddle search and vibrations, in the DFT code (29 atoms): 412 s on 16 vCPUs (AMD EPYC).", "PBE0 single points without and with spin–orbit coupling, in the DFT code (29 atoms): 36 s on 16 vCPUs (AMD EPYC)."]}